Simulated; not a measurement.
{"formula": "Ba3(CO3)Cl4", "space_group": "Pnma", "property": "refractive index and optical absorption", "method": {"name": "r²SCAN by independent particles, moved to HSE06's gap, without excitons, local fields, phonons or spin–orbit coupling", "program": "dft", "known_error": "In our tests on 54 crystals with direct gaps over 1.2 eV, it missed the refractive index measured below the gap by 3% on average, while Abbe numbers were about a quarter too high, and absorption near the edge was often only half the measured."}, "notes": ["The onsets share the error of HSE06's gap. In our tests on 19 crystals other than halides to which it gave over 6 eV, HSE06 missed the measured gap, mostly an edge of absorption, by 0.65 eV on average, and was usually too narrow.", "The remaining notes are on the crystal's structure and ground state.", "The gap in r²SCAN is typically 20 to 30% too narrow, by our tests."], "values": {"refractive_index_at_long_wavelengths": 1.72, "electronic_permittivity": 2.97, "refractive_index_at_589_nm": 1.74, "refractive_index_at_589_nm_by_polarisation": {"along a": 1.75, "along b": 1.76, "along c": 1.72}, "birefringence_at_long_wavelengths": 0.04, "birefringence_at_589_nm": 0.042, "abbe_number": 52, "onset_of_direct_absorption_at_1_per_μm_eV": 7.16, "onset_above_band_gap_eV": 0.65, "onset_of_direct_absorption_at_10_per_μm_eV": 7.56, "direct_absorption_at_589_nm_per_μm": 0, "efficiency_of_an_ideal_solar_cell_0.5_μm_thick_by_direct_absorption_percent": 0.0}, "structure": {"cell": {"a": 8.411, "b": 9.557, "c": 12.472}, "sites": [["Ba", "4c", 0.045, 0.25, 0.0354], ["Ba", "8d", 0.0501, 0.5075, 0.3195], ["C", "4c", 0.2775, 0.25, 0.2887], ["O", "4c", 0.1403, 0.25, 0.2437], ["O", "8d", 0.1573, 0.6324, 0.8137], ["Cl", "4c", 0.1617, 0.25, 0.7965], ["Cl", "4c", 0.4514, 0.25, 0.0143], ["Cl", "8d", 0.1952, 0.5409, 0.08]], "relaxed_in": "r²SCAN", "starting_structure": "a calculated one from the Materials Project"}, "ground_state": {"method": "r²SCAN", "program": "dft", "energy_above_hull_meV_per_atom": 0, "magnetic_order": "none"}, "notes_on_the_results": {"notes": ["Every transition is moved up by 1.11 eV, which makes the least direct gap 6.52 eV, as in HSE06. That is also its band gap, to within 0.02 eV.", "The transition across r²SCAN's least direct gap, at Γ, is forbidden or nearly so: its Kane energy 2|p|²/m is under 0.01 eV. The first transition at that point whose mean Kane energy is 1 eV or more lies 0.82 eV higher.", "Direct absorption that is under 1 per μm, but can still matter in a thick piece, begins at the least direct gap of 6.52 eV.", "Some polarisation reaches 1 per μm at 7.09 eV, and at 7.27 eV all of them do, a spread of 0.17 eV. By axis, it is first reached at 7.09 eV along a, 7.27 eV along b and 7.18 eV along c.", "Up to 14 eV, the mean ε₂, smoothed by 0.1 eV, has peaks of 5.7 at 9.3 eV and 2.6 at 12.6 eV."]}, "run_times": {"this_property": ["HSE06 single point with band energies (44 atoms, 4 k-points, bands at 5 k-points): 29 s on 32 vCPUs (AMD EPYC).", "r²SCAN single point with independent-particle optics (44 atoms, 24 k-points, 405 bands, k·p interpolation between the k-points): 64 s on 16 vCPUs (AMD EPYC).", "r²SCAN single point with independent-particle optics (44 atoms, 24 k-points, 1 k-point for the optics, 166 empty bands): 36 s on 16 vCPUs (AMD EPYC).", "Together these used 42 vCPU-minutes."]}}